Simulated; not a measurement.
{"formula": "PbZrO3", "space_group": "Pbam", "property": "quasiparticle band gap", "method": {"name": "G₀W₀ from r²SCAN, without phonons or spin–orbit coupling, but for the values that name the coupling", "program": "dft", "known_error": "In our tests on 47 oxides of early transition metals, G₀W₀ from r²SCAN was nearly always too wide: by 0.3 eV on average against ten band gaps, and by 1.2 against 37 edges of absorption. With Ti, V or Cr that is probably partly because our basis is incomplete."}, "notes": ["For the gap with spin–orbit coupling, each band edge is moved as the coupling moves it in r²SCAN.", "Excitons absorb light below this gap: by some tens of meV in a covalent semiconductor, by up to several tenths of an eV in an oxide, and by 1 to 4 eV where molecular ions or separate groups, such as NO₂⁻ or VO₄³⁻, hold them.", "The DFT code gives the quasiparticle levels, and our own scripts extrapolate them in plane waves and k-points and interpolate them onto a denser mesh of k-points."], "caution": "Some of these results are doubtful; see the notes after them.", "structure": {"cell": {"a": 5.915, "b": 11.827, "c": 8.219}, "sites": [["Pb", "4g", 0.2032, 0.1298, 0], ["Pb", "4h", 0.1942, 0.1237, 0.5], ["Zr", "8i", 0.2398, 0.376, 0.2504], ["O", "4e", 0, 0, 0.2966], ["O", "4f", 0, 0.5, 0.2691], ["O", "4g", 0.1987, 0.9036, 0], ["O", "4h", 0.2235, 0.8446, 0.5], ["O", "8i", 0.0326, 0.2383, 0.2201]], "relaxed_in": "r²SCAN", "starting_structure": "a measured one from the Crystallography Open Database"}, "values": {"band_gap_eV": 4.2, "gap_type": "direct, or nearly so", "valence_top_at": "Γ", "conduction_bottom_at": "Γ", "least_direct_gap_eV": 4.2, "numerical_error_eV": 0.09, "quasiparticle_weight_at_valence_top": 0.77, "quasiparticle_weight_at_conduction_bottom": 0.83, "gap_between_the_same_states_in_r²SCAN_eV": 3.26, "gap_between_the_same_states_with_bare_exchange_eV": 10.4, "band_gap_with_spin_orbit_eV": 3.91, "least_direct_gap_with_spin_orbit_eV": 3.91}, "ground_state": {"method": "r²SCAN", "program": "dft", "energy_above_hull_meV_per_atom": 34, "band_gap_eV": 3.26, "band_gap_with_spin_orbit_eV": 2.96, "magnetic_order": "none"}, "notes_on_the_results": {"notes": ["Other k-points, in another valley or along a flat band, lie so near an edge in energy that whether the gap is direct is too close to tell.", "On 12 k-points, with the screening and the empty bands cut off at 100 eV, G₀W₀'s gap is an unconverged 3.72 eV. Extrapolating the mesh, from 4 and 12 points, changes that by 0.00 eV. Extrapolating the basis, by runs with harder PAW files and cutoffs of up to 260 eV on a coarser mesh, and by a remainder that is fitted to higher cutoffs in small cells, changes it by +0.47 eV. The numerical error is about ±0.09 eV, mostly from the basis.", "The remaining notes are on the crystal's structure and ground state.", "The ground state's band edges weren't searched for again with spin–orbit coupling, so its gap with that may be too wide."]}, "run_times": {"this_property": ["G₀W₀@r²SCAN quasiparticle energies with their ground state, 3 runs (40 atoms): from 5.0 min (4 k-points, 1,482 bands, 100 eV screening cutoff) to 17 min (2 k-points, 2,975 bands, 165 eV screening cutoff) on 16 vCPUs (AMD EPYC), summing to 27 min.", "G₀W₀@r²SCAN quasiparticle energies with their ground state, 2 runs (40 atoms): 17 min (12 k-points, 1,482 bands, 100 eV screening cutoff) and 87 min (2 k-points, 5,682 bands, 260 eV screening cutoff) on 60 vCPUs (Intel Xeon).", "G₀W₀@r²SCAN quasiparticle energies with their ground state (40 atoms, 2 k-points, 1,482 bands, 100 eV screening cutoff): 15 min on 4 vCPUs (Intel Xeon).", "r²SCAN single point with band energies (40 atoms, 16 k-points, bands at 4 k-points): 67 s on 4 vCPUs (AMD EPYC).", "r²SCAN+SOC single point with band energies (40 atoms, 16 k-points, with a search for the band edges): 42 min on 16 vCPUs (Intel Xeon).", "Together these used 124 vCPU-hours."]}}